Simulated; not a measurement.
{"step": "the O vacancy + H₂ → 2 H on its cations", "site": "a vacancy of O", "place": "2.9 Å into the β-Ga₂O₃ from interface 1, β-Ga₂O₃(-201) under amorphous SiO₂", "stack": "amorphous SiO₂ on β-Ga₂O₃(-201)", "series": ["the reactions of one O vacancy (at O102, a vacancy of O) in a stack of amorphous SiO₂ on β-Ga₂O₃(-201), by the reagent", "the step the O vacancy + H₂ → 2 H on its cations, at the O vacancy of β-Ga₂O₃ in a stack of amorphous SiO₂ on β-Ga₂O₃(-201), by its depth at interface 1, β-Ga₂O₃(-201) under amorphous SiO₂"], "model": "The clean cell has 249 atoms and is 10.6 × 10.6 Å in the plane. It repeats 14 Å of β-Ga₂O₃ and 13 Å of amorphous SiO₂, with no vacuum. The periodic stack has 14 Å of β-Ga₂O₃(-201), at its own lattice, and 13 Å of amorphous SiO₂, with two abrupt interfaces and no hydrogen. The glass was melted and quenched between the crystal's faces, with springs to keep the crystal whole, on the learned potential NEP89, and then annealed on the learned potential PET-MAD, while a restraint kept the layers from polarising along the normal. This one was chosen from 8 that r²SCAN relaxed, by their energies, gaps, built-in fields and odd coordinations. r²SCAN aged it by keeping whichever of 210 local disturbances lowered it, and relaxed its atoms and its period. In r²SCAN its highest filled orbital is a tail state, mostly on one O atom. It is one model of many possible local structures. In HSE06 the clean stack has filled states on O up to 0.4 eV over the crystal's valence edge, which can take a hole from a defect.", "method": "Plane-wave PAW DFT in our DFT code, with waves that fade out about a cutoff of 510 eV and end at 561, the one k-point (¼, ¼, ¼) and 0.01 eV of Gaussian smearing. A model of springs sketched routes for this step, with its possible partners and the sides from which they meet. A learned potential followed those, and proposed 2 routes. The meta-GGA r²SCAN took a single point at each one's top, and relaxed the ends of each, with all atoms free in a fixed lattice. It ran a climbing-image nudged elastic band of five inner images on 2 of them, and the one with about the lowest top is given, with a preference for the named bonds and for low ends. The screened hybrid HSE06 then relaxed that route's ends and band again. The values in the double range-separated hybrid HISS are single points on HSE06's structures. The values in r²SCAN+rVV10 and the GGA RPBE are single points on r²SCAN's structures. The periodic images of each stage's fitted dipole are removed by this study's own model of layered dielectrics. Every functional's start, top and end were solved with a search for lower electronic states. This is one step at one site of one model, and another mechanism can be lower. The energies have no vibrations, tunnelling or temperature.", "known_errors": "Against 10 measured activation energies of H₂'s reaction with dangling bonds and of the H's loss, with zero-point terms, HSE06 was 0.35 eV off on average (16% of their size). That missed our marks, but beat predicting no change between like cases. The others' mean misses were: HISS 0.36 eV (17%), r²SCAN 0.39 eV (18%). At the Si and Ge of a channel, its barriers counted from H₂ in the gas were on average 0.33 eV too low (21%), and its energies to free an H atom 0.48 eV too high (18%). Some of the measured barriers count from H₂ dissolved in the oxide, which could move that first error by 0.1 eV (6%) either way. Those are all in Si, SiGe, SiC or SiO₂, and no other material's, passivant's or step's energy was checked. In 162 cases drawn at random, a wider search from another seed found a top over 0.1 eV lower in r²SCAN for 11, by up to 1.05 eV (65% of its barrier). In 124 cases, VASP's r²SCAN barrier on the same structures differed by 0.01 eV on average (0.9%). A site alone was relaxed once from the clean stack's structure, with no search for lower forms. ", "conventions": "The reaction energy is the end's less the start's. Each is this route's own local minimum, with the reactants or the products side by side, and their lowest form can lie well under it. Atoms keep their numbers in the clean stack, but for added ones and the site's own H, which follow those, and z runs across the layers. Each near atom is given in one periodic image, so a bond may cross the cell's edge. An IAO charge is an atom's charge in our DFT code's intrinsic atomic orbitals.", "bonds_in_HSE06": {"broken": ["Ga41–O120", "Ga47–Ga56", "H250–H251"], "formed": ["Ga41–H251", "Ga47–H250", "Ga49–O120", "Ga56–O245", "Ga56–H250"]}, "barrier_eV": {"HSE06": 0.46, "HISS": 0.49}, "reverse_barrier_eV": {"HSE06": 1.49, "HISS": 1.74}, "reaction_energy_eV": {"HSE06": -1.03, "HISS": -1.24}, "agreement_of_the_functionals": {"spread_of_the_barrier": "0.11 eV, or 24% of HSE06's barrier", "all_give_the_reaction_energy_one_sign": true}, "paths": {"HSE06": {"distance_along_it_angstrom": [0.0, 0.51, 1.12, 1.8, 2.44, 3.15, 3.84], "uncorrected_energy_eV": [0.0, 0.05, 0.15, 0.41, -0.43, -1.0, -1.11], "lengths_angstrom": {"Ga41–O120": [2.07, 2.52, 2.89, 3.17, 3.33, 3.44, 3.46], "Ga41–H251": [2.66, 2.45, 2.06, 1.73, 1.56, 1.56, 1.57], "Ga46–H250": [2.65, 2.71, 2.68, 2.63, 2.65, 2.81, 2.9], "Ga47–Ga56": [2.51, 2.52, 2.54, 2.68, 2.9, 3.2, 3.39], "Ga47–H250": [2.49, 2.5, 2.3, 1.95, 1.66, 1.6, 1.58], "Ga49–O120": [2.56, 2.16, 2.07, 2.04, 2.02, 2.03, 2.02], "Ga56–O245": [3.11, 3.1, 3.02, 2.92, 2.8, 2.41, 2.07], "Ga56–H250": [2.74, 2.76, 2.52, 2.17, 1.86, 1.8, 1.91], "H250–H251": [0.75, 0.75, 0.78, 0.94, 1.61, 2.13, 2.27]}}}, "rates": {"about": "Estimates as (kT/h) exp(−barrier/kT), with any zero-point term above, and with no entropy or tunnelling. They are for atoms that already lie as at that end, so the supply of a reactant isn't in them. A barrier under 0.15 eV has none, nor has a path with no top between its ends, or an end that is held or that lies over a dip. The isotope ratio is from the harmonic partition functions of the modes above. An error of 0.1 eV is a factor of 18 at 125 °C, and of 6 at 400 °C.", "forward at 125 °C": {"log10_per_second": {"HSE06": 7.6, "HISS": 7.2}, "spread_in_decades": 1.4, "rate_over_that_with_D_for_every_moving_H": 1.7}, "forward at 400 °C": {"log10_per_second": {"HSE06": 10.0, "HISS": 9.8}, "spread_in_decades": 0.8, "rate_over_that_with_D_for_every_moving_H": 1.5}, "reverse at 125 °C": {"log10_per_second": {"HSE06": -5.4, "HISS": -8.6}, "spread_in_decades": 8.8, "rate_over_that_with_D_for_every_moving_H": 1.2}, "reverse at 400 °C": {"log10_per_second": {"HSE06": 2.3, "HISS": 0.4}, "spread_in_decades": 5.2, "rate_over_that_with_D_for_every_moving_H": 1.1}}, "electrons_in_HSE06": {"gap of β-Ga₂O₃, eV": 4.19, "start": {"iao_charges": {"H250": 0.01, "H251": 0.04, "Ga41": 1.14, "Ga46": 1.12, "Ga56": 0.82, "Ga47": 0.72}, "localised orbitals over the valence edge of β-Ga₂O₃": [{"eV": 1.27, "spin": "both", "filling": 1.0, "largest_shares": {"Ga47": 0.22, "Ga56": 0.2, "O144": 0.11, "O103": 0.08}}]}, "top": {"iao_charges": {"H250": 0.07, "H251": -0.07, "Ga41": 1.04, "Ga46": 1.12, "Ga56": 0.89, "Ga47": 0.78}, "localised orbitals over the valence edge of β-Ga₂O₃": [{"eV": 1.17, "spin": "both", "filling": 1.0, "largest_shares": {"Ga47": 0.14, "H250": 0.13, "H251": 0.13, "Ga56": 0.12}}, {"eV": 5.44, "spin": "both", "filling": 0.0, "largest_shares": {"H250": 0.09, "Ga56": 0.08, "Ga41": 0.07, "H251": 0.07}}]}, "end": {"iao_charges": {"H250": -0.18, "H251": -0.17, "Ga41": 0.93, "Ga46": 1.12, "Ga56": 1.12, "Ga47": 0.97}, "localised orbitals over the valence edge of β-Ga₂O₃": [{"eV": 0.05, "spin": "both", "filling": 1.0, "largest_shares": {"O125": 0.15, "O112": 0.13, "H251": 0.11, "O94": 0.1}}, {"eV": 5.75, "spin": "both", "filling": 0.0, "largest_shares": {"Ga56": 0.09, "H250": 0.07, "Ga47": 0.07, "H251": 0.04}}]}}, "ends_in_HSE06": {"start": [{"atom": "H250", "bonds_angstrom": {"H251": 0.75}}, {"atom": "H251", "bonds_angstrom": {"H250": 0.75}}, {"atom": "Ga41", "bonds_angstrom": {"O94": 1.796, "O97": 1.801, "O70": 1.833, "O120": 2.067}, "bond_angles_degrees": [85.8, 89.2, 109.0, 116.4, 118.2, 135.9]}, {"atom": "Ga46", "bonds_angstrom": {"O142": 1.861, "O129": 1.922, "O113": 1.923, "O108": 2.028, "O124": 2.038}}, {"atom": "Ga56", "bonds_angstrom": {"O135": 1.889, "O142": 1.948, "O144": 1.958, "Ga47": 2.508}, "bond_angles_degrees": [86.0, 98.2, 104.4, 108.5, 123.2, 139.6]}, {"atom": "Ga47", "bonds_angstrom": {"O125": 1.875, "O103": 1.933, "O116": 1.949, "Ga56": 2.508}, "bond_angles_degrees": [86.4, 91.5, 96.4, 113.3, 125.4, 132.2]}], "end": [{"atom": "H250", "bonds_angstrom": {"Ga47": 1.575, "Ga56": 1.911}, "bond_angles_degrees": [153.1]}, {"atom": "H251", "bonds_angstrom": {"Ga41": 1.572}}, {"atom": "Ga41", "bonds_angstrom": {"H251": 1.572, "O97": 1.829, "O94": 1.841, "O70": 1.872}, "bond_angles_degrees": [102.9, 106.6, 107.4, 109.5, 114.8, 115.4]}, {"atom": "Ga46", "bonds_angstrom": {"O142": 1.92, "O113": 1.944, "O129": 1.959, "O108": 1.967, "O124": 2.034}}, {"atom": "Ga56", "bonds_angstrom": {"O135": 1.798, "O142": 1.88, "O144": 1.892, "H250": 1.911, "O245": 2.07}}, {"atom": "Ga47", "bonds_angstrom": {"H250": 1.575, "O125": 1.828, "O116": 1.878, "O103": 1.879}, "bond_angles_degrees": [90.3, 97.3, 102.4, 103.5, 125.1, 129.8]}]}, "near_atoms_in_HSE06_angstrom": {"start": {"H251": [0.17, 0.42, -0.4], "H250": [-0.11, 0.02, 0.17], "Ga41": [1.65, -1.78, -0.57], "O94": [2.52, -0.55, 0.4], "O75": [0.5, 1.56, -2.13], "Ga47": [-2.03, -0.62, 1.63], "O97": [0.27, -2.66, 0.2], "O79": [-1.67, -0.53, -2.15], "Ga46": [0.28, 2.0, 1.91], "O70": [1.17, -1.29, -2.27], "O116": [-2.71, 0.85, 0.55], "O108": [1.84, 2.28, 0.65], "O113": [-0.78, 2.87, 0.56], "Ga56": [0.22, -1.05, 2.67], "Ga37": [-0.65, 2.76, -1.32], "O142": [1.14, 0.66, 2.86], "Ga32": [-0.12, 0.04, -3.19], "Ga45": [3.0, 1.09, -0.23], "O103": [-2.61, -2.04, 0.45], "O124": [-1.43, 1.59, 2.94], "O135": [1.73, -2.15, 2.42], "Ga51": [1.31, -3.76, 1.47], "O125": [-3.68, -0.82, 2.49], "O144": [-0.77, -1.9, 4.12], "O129": [0.52, 3.71, 2.75], "O87": [3.81, -1.92, -1.91], "O120": [2.85, -3.25, 0.27], "O90": [1.66, -4.01, -2.02], "Ga52": [-0.57, 4.77, 1.4], "Ga40": [3.42, -3.68, -1.46], "Ga48": [-4.15, -2.53, 1.69], "O227": [-0.73, 0.24, 5.19], "Ga54": [-4.96, 0.37, 1.75], "O245": [1.13, -1.99, 5.48], "Si181": [-0.35, -1.29, 5.81], "Ga49": [4.53, -4.67, 1.57]}, "top, those over 0.1 Å from the start": {"H251": [0.0, 0.0, 0.0], "H250": [-0.29, -0.33, 0.84], "Ga41": [1.11, -1.23, -0.51], "O94": [2.58, -0.61, 0.33], "O97": [0.35, -2.71, 0.14], "Ga56": [0.33, -1.07, 2.77], "O103": [-2.52, -2.06, 0.52], "O120": [3.08, -3.53, 0.45], "Ga40": [3.34, -3.6, -1.39], "Ga49": [4.47, -4.6, 1.47]}, "end, those over 0.1 Å from the start": {"H251": [-0.04, 0.16, 0.06], "H250": [-0.64, -0.86, 2.0], "Ga41": [0.9, -1.02, -0.39], "O94": [2.57, -0.67, 0.3], "Ga47": [-2.13, -0.6, 1.57], "O97": [0.35, -2.68, 0.14], "Ga46": [0.32, 1.87, 1.87], "O70": [1.1, -1.22, -2.24], "O108": [1.89, 2.17, 0.72], "Ga56": [0.72, -1.21, 3.3], "O142": [1.21, 0.57, 2.97], "O124": [-1.39, 1.47, 2.9], "O135": [1.88, -2.25, 2.4], "Ga51": [1.39, -3.77, 1.35], "O144": [-0.76, -2.0, 4.18], "O129": [0.56, 3.61, 2.73], "O120": [3.1, -3.55, 0.44], "Ga40": [3.33, -3.58, -1.41], "O245": [1.25, -1.66, 5.25], "Ga49": [4.47, -4.63, 1.47]}}, "run_times": ["r²SCAN relaxation in our DFT code (249 atoms): 51 s on 16 vCPUs (AMD EPYC).", "r²SCAN single point with a search for lower states in our DFT code, 5 runs (248 to 250 atoms): 101 to 488 s each on 16 vCPUs (AMD EPYC, Intel Xeon).", "sketches of the reaction's routes from a model of springs: 5 s on 2 vCPUs (AMD EPYC).", "searches for saddles and their ends with a learned potential, and not DFT (250 atoms): 122 s on one shared H100.", "r²SCAN single point in our DFT code, 2 runs (250 atoms): 58 to 69 s each on 16 vCPUs (AMD EPYC, AMD EPYC 9755).", "r²SCAN relaxation of a reaction's end in our DFT code, 5 runs (248 to 250 atoms): 118 to 432 s each on 16 vCPUs (AMD EPYC, AMD EPYC 9755, Intel Xeon).", "r²SCAN elastic band in our DFT code, 2 runs (250 atoms): 885 to 907 s each on 16 vCPUs (AMD EPYC).", "HSE06 relaxation in our DFT code (249 atoms): 293 s on 16 vCPUs (AMD EPYC).", "HSE06 single point with a search for lower states in our DFT code (249 atoms): 37 s on one H200.", "HSE06 relaxation of a reaction's end in our DFT code, 3 runs (248 to 250 atoms): 230 to 419 s each on 16 vCPUs (AMD EPYC, Intel Xeon 6975P-C).", "HSE06 elastic band in our DFT code (250 atoms): 2,268 s on 32 vCPUs (AMD EPYC).", "HSE06 single point with a search for lower states in our DFT code, 4 runs (248 to 250 atoms): 571 to 1,356 s each on 32 vCPUs (AMD EPYC, Intel Xeon).", "HISS single point with a search for lower states in our DFT code, 4 runs (248 to 250 atoms): 670 to 996 s each on 32 vCPUs (AMD EPYC, Intel Xeon).", "HISS single point with a search for lower states in our DFT code (249 atoms): 61 s on one H100.", "RPBE single point with a search for lower states in our DFT code, 5 runs (248 to 250 atoms): 103 to 153 s each on 16 vCPUs (AMD EPYC, AMD EPYC 9755, Intel Xeon).", "r²SCAN+rVV10 single point with a search for lower states in our DFT code, 5 runs (248 to 250 atoms): 117 to 241 s each on 16 vCPUs (AMD EPYC, AMD EPYC 9755, Intel Xeon).", "r²SCAN displacements of hydrogen in our DFT code, 3 runs (250 atoms): 379 to 397 s each on 16 vCPUs (AMD EPYC, Intel Xeon)."]}